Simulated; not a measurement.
{"formula": "Cs3Mn2Br2Cl5", "space_group": "I4/mmm", "property": "effective masses", "method": {"name": "r²SCAN+U+rVV10 without spin–orbit coupling or phonons, as the bare bands' conductivity masses, averaged over each edge's carriers at 300 K", "program": "The DFT code and BoltzTraP2 26.3.1"}, "notes": ["A carrier's mass is the harmonic mean over directions.", "The distance to the next band is the least at one k-point, among the states within 0.1 eV of the edge.", "The moments are held in their order, which a real crystal may have lost at 300 K. Another order, even of nearly the same energy, can halve or double a heavy mass.", "These masses can depend strongly on the U, and with the same U two codes differed by a quarter in one of our tests. Real carriers in such a crystal may hop as small polarons, which are left out.", "The remaining notes are on the crystal's structure and ground state.", "In our tests on five chlorides and bromides, the gap in r²SCAN with a U was up to 1.5 eV too narrow.", "r²SCAN+U+rVV10 can choose the wrong magnetic order, or give one to a crystal that really has none."], "caution": "Some of these results are doubtful; see the notes after them.", "values": {"electron_mass_mₑ": 0.79, "electron_masses_by_direction_mₑ": {"in the ab plane": 0.59, "along c": 2.4}, "electron_density_of_states_mass_mₑ": 0.79, "effective_density_of_conduction_states_at_300_K_per_cm3": 1.8e+19, "distance_to_the_next_conduction_band_of_its_spin_eV": 0.0, "hole_mass_mₑ": 4.7, "hole_masses_by_direction_mₑ": {"in the ab plane": 6.7, "along c": 2.9}, "hole_density_of_states_mass_mₑ": 6.3, "effective_density_of_valence_states_at_300_K_per_cm3": 4e+20, "distance_to_the_next_valence_band_of_its_spin_eV": 0.0}, "structure": {"cell": {"a": 5.135, "c": 27.563}, "sites": [["Cs", "2a", 0, 0, 0], ["Cs", "4e", 0, 0, 0.1789], ["Mn", "4e", 0, 0, 0.4071], ["Br", "4e", 0, 0, 0.3102], ["Cl", "2b", 0, 0, 0.5], ["Cl", "8g", 0, 0.5, 0.0909]], "relaxed_in": "r²SCAN+U+rVV10 (U = 1.7 eV on Mn)", "starting_structure": "a calculated one from the Alexandria database"}, "ground_state": {"method": "r²SCAN+U+rVV10", "program": "dft", "energy_above_hull_meV_per_atom": 0, "magnetic_order": "antiferromagnetic"}, "notes_on_the_results": {"notes": ["The magnetic cell is twice as large as the crystal's primitive cell. That folds the bands, so the next band can be the same one, brought from another wavevector."], "on_the_method": {"known_error": "We have no test on magnets or on bands as narrow as its holes', whose masses depend strongly on the functional and the U, and whose real carriers often hop as small polarons."}}, "run_times": {"this_property": ["r²SCAN+U+rVV10 single point with band energies, 7 runs (24 atoms, 75 k-points, spin-polarised): from 21 s (bands at 1 k-point) to 4.6 min (bands at 320 k-points) on 16 vCPUs, summing to 14 min.", "BoltzTraP2, band interpolation and Boltzmann transport (24 atoms, 32 bands, 411 irreducible k-points): 8 s on 4 vCPUs (AMD EPYC).", "Together these used 3.6 vCPU-hours."]}}